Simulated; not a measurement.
{"formula": "Sc2Ge2O7", "space_group": "C2/m", "property": "point defect", "of": {"defect": "Sc vacancy"}, "method": {"name": "r²SCAN supercell at one k-point, searched from several starting structures in PBEsol, corrected for its size, and set against HSE06's band edges", "program": "VASP 6.6.1, with our DFT code for the band edges and the permittivity, and pydefect 0.10.1 for the correction", "known_error": "This sort of defect wasn't checked systematically, but donors' levels deeper than 0.1 eV were 0.4 eV from measured ones on average, and anion vacancies' 0.6 eV; formation energies were 0.5 eV off for Schottky and Frenkel pairs, nearly all in halides, and a like calculation of neutral oxygen vacancies was 0.8 eV off."}, "notes": ["Charges from +3 to −3 were calculated, in a supercell of 66 atoms whose images lie 9.8 Å apart. There, at one mean-value k-point, away from Γ, VASP relaxed 56 defect structures with PBEsol, and then, with r²SCAN, the best at each charge that the defect held. A relaxation stops, often at its first step in the second functional, once it is predicted to gain under 4 meV more in the first or 8 meV in the second, and that gain is counted. One that runs out of steps may have up to 50 meV left. The size correction (after Kumagai and Oba) uses a static permittivity of 12 to 43 by axis.", "Only the nearest neighbours are listed, so longer bonds may be left out.", "The remaining notes are on the crystal's structure and ground state.", "The gap in r²SCAN is typically 20 to 30% too narrow, by our tests."], "caution": "Some of these results are doubtful; see the notes after them.", "values": {"stable_charges": null, "transition_levels": null, "formation_energy_with_fermi_level_at_valence_band_top_eV": null, "formation_energy_with_fermi_level_in_mid_gap_eV": null}, "structure": {"cell": {"a": 6.569, "b": 8.696, "c": 4.921, "beta": 102.68}, "sites": [["Sc", "4g", 0, 0.3093, 0], ["Ge", "4i", 0.2369, 0, 0.4039], ["O", "2c", 0, 0, 0.5], ["O", "4i", 0.4128, 0, 0.7296], ["O", "8j", 0.2382, 0.1669, 0.2046]], "relaxed_in": "r²SCAN", "starting_structure": "a calculated one from the Open Quantum Materials Database"}, "ground_state": {"method": "r²SCAN", "program": "our DFT code", "energy_above_hull_meV_per_atom": 11, "magnetic_order": "none"}, "notes_on_the_results": {"notes": ["The band edges are HSE06's, by our DFT code, 6.3 eV apart. Aligned by the mean electrostatic potential, HSE06's valence-band top lies 0.78 eV below r²SCAN's, and its conduction-band bottom 0.45 eV above r²SCAN's, whose gap is 5.11 eV with the supercell's settings. Unless it is said below, a deep level stays put while those edges move, so its depth changes by that edge's shift.", "The defect's levels aren't settled, since the perfect crystal itself gains by the distortion that the defect sets off.", "What follows is what came out all the same, and none of it is settled. Started from the distortion around one of the defect's states, the perfect supercell falls by 0.11 eV in PBEsol, and each state's energy may hold a gain of that kind. As the Fermi level rises through the gap, the defect's charge goes from +3 to +2, then +1, then −2, then −3. (+3/+2) lies 0.92 eV above the valence-band top and 5.41 eV below the conduction-band bottom. (+2/+1) lies 1.39 eV above the valence-band top and 4.94 eV below the conduction-band bottom. (+1/−2) isn't settled: at a charge of 0, a further hole may well be held like the one before it, but this method can't show by how much. The charge of +1 may not be stable at all, since the state at a charge of −1 may lie lower. (−2/−3) lies 2.35 eV above the valence-band top and 3.98 eV below the conduction-band bottom: its hole traps itself on a single O (one with 1 Ge and 1 Sc neighbours). That comes from the closed shell's own orbital, counted from the band edge, which avoids the self-interaction that spreads such a carrier. This level moves with that edge, so HSE06's shift is no part of its depth.", "At a charge of −3, its 6 nearest O (at first 2.07 to 2.18 Å away) move by 0.1 to 0.7 Å outwards. At a charge of +1, one O atom nearby moves 2.4 Å, into the empty site, and then has 2 O at 1.47 Å. At a charge of +2, with one unpaired electron and 65% of the atoms' spin on two O, one O atom nearby moves 2.7 Å, into the empty site, and then has 2 O at 1.41 to 1.44 Å. At a charge of +3, one O atom nearby moves 2.6 Å, into the empty site, and then has 2 O at 1.33 to 1.54 Å, while one other O atom moves 1.5 Å towards the site, and 4 atoms have between them formed 3 O–O bonds of 1.33 to 1.54 Å. At a charge of −2 the defect has the trapped hole. 70% of its orbital is on one O, with 17% on another O nearby. The first O's bond to Ge, of 1.72 Å, lengthens by 0.06 Å, and its bond to Sc, of 1.93 Å, lengthens by 0.17 Å. The O moves 0.20 Å relative to those neighbours. Another bond of 2.10 Å, between one Ge and one O, shortens by 0.17 Å. Farther out, one O at 2.76 Å moves most, by 0.68 Å.", "Formation energy, not settled: 2.08 eV with the Fermi level in mid-gap (1.90 eV at the valence-band top and −7.42 eV at the conduction-band bottom), under the conditions of growth that favour the defect most, with a chemical potential, counted from the element at 0 K, of −8.10 eV for Sc, in equilibrium with O₂ gas at 1000 K and 1 bar, solid GeO₂ from the Materials Project and solid Sc₂GeO₅ from the Materials Project. Under the conditions that favour it least, it costs 2.44 eV more. Where the energy is below zero, the defect would form until it had moved the Fermi level. These energies put the crystal 3 meV per atom above its competing phases of other formulas, which is within the functional's error, so it is taken as level with them, which narrows the chemical potentials' range or fixes them.", "At a charge of −2 the defect can capture an electron from the conduction-band bottom, which frees 3.98 eV. Its luminescence isn't settled, since its levels aren't, so these numbers are only for information. The atoms then move, by 4.4 amu^½ Å in mass-weighted distance, and give 1.40 eV to phonons, so the emission peaks at 2.58 eV. Of that relaxation, 0.41 eV is the correction for the cell's size, mostly for the ions' polarisation beyond it. The motion and its forces are only those within the cell. By the forces that set off that motion, the phonons' mean energy is 56 meV, and so the Huang–Rhys factor is 25. That makes the band 0.66 eV wide at half its height in the cold, and 0.74 eV at 300 K. The two states' parabolas cross 1.2 eV up, which is the classical barrier to capture without light. Any error in HSE06's gap passes into these energies.", "At a charge of +3, +1 and −1 at least one starting structure didn't settle, or rearranged the whole cell, and is left out. At a charge of −1 or above, the vacancy's holes can bond the anions around it in many ways. So further starting structures brought those anions together, or moved one towards the empty site. The most promising new structures, if any, were also relaxed in r²SCAN, and count where it finds them clearly lower. A still lower one isn't ruled out.", "These further numbers aren't settled. States at a charge of 0 and −1 aren't counted, since this method can't put a further, loosely held hole on the same footing as the trapped first one. If they are counted, then by r²SCAN's own states, at +3, +2, +1, 0, −1, −2 and −3, without the trapped one, the metastable (0/−1) lies 1.60 eV above the valence-band top, the metastable (−1/−2) lies 1.69 eV above the valence-band top and (+1/−2) lies 1.80 eV above the valence-band top.", "The remaining notes are on the crystal's structure and ground state.", "The crystal lies 11 meV per atom above another structure of this formula, one from the Materials Project in space group Fd-3m."]}, "run_times": {"this_property": ["Our DFT code, r²SCAN single point (11 atoms, 80 k-points): 5 s on 4 vCPUs (AMD EPYC).", "Our DFT code, HSE06 single point with band energies (11 atoms, 48 k-points, bands at 2 k-points): 27 s on 16 vCPUs (AMD EPYC).", "Our DFT code, r²SCAN single point with band energies (11 atoms, 144 k-points, bands at 4 k-points): 7 s on 4 vCPUs (AMD EPYC).", "Our DFT code, r²SCAN DFPT Γ-point phonons, permittivity and Born charges with their ground state (11 atoms, 80 k-points, further k-points of its own for the field's response): 20 s on 16 vCPUs (AMD EPYC).", "pydefect, finite-size charge corrections, 68 runs: 2 to 3 s each on 4 vCPUs, summing to 2.9 min.", "Its runs, timed or not, include those on the perfect crystal, and any on an element, but not those behind its hull of competing phases."]}}